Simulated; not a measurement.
{"material": "amorphous Al₂Zr₂O₇ on monolayer WSe₂", "family": "amorphous insulators on monolayer channels", "design": {"channel": "WSe2", "host": "Al", "guest": "Zr", "share": 0.5, "nitrogen": 0}, "what": "one cell of amorphous Al₂Zr₂O₇", "formula": "Al20Zr20O70", "method": "Quenched from the melt with the learned potential PET-MAD, which also gave the vibrations, and relaxed with its cell in r²SCAN (our DFT code). The gap with vibrations is from one snapshot, so its difference from the gap at rest is noisy. A gap is at Γ. It passes over one filled level for every 20 anions, and up to as many empty ones that are spread over fewer than ten atoms. The optical permittivity is from r²SCAN in VASP.", "check_against_measurements": {"summary": "This method failed its check, against 20 barriers for holes by photoemission on MoS₂ and WS₂ of one or more layers. A change of insulator was 1.31 eV off (root mean square), where 0.5 was allowed and predicting no change gives 1.28. The values were 1.0 eV off, and the worst, one each of TiO₂ and ZnO, 2.5 eV. Three changes of channel on silica were 0.95 eV off, against 0.57. Six conduction edges by internal photoemission were from 0.4 eV too low to 1.4 eV too high. These figures are from before hydrogen was tethered to the anions in the melt. The channel's gap, which the barrier for electrons subtracts, is unchecked, as are the density, the permittivity and the bonds.", "properties": {}}, "caveats": ["By our own rule, a cell is partly crystallised if its cations' strongest Bragg peak is over half a perfect crystal's. Glassy ones have 0.15 to 0.4 of it, and some lie between.", "The hybrid's gaps of these glasses can miss those of real films by about 2 eV either way. Silica's is 9.9 eV against a measured 8.9 (Afanas'ev and Stesmans, 2000)."], "quench_ps": 13.8, "partly_crystallised": false, "density_g_cm3": 4.313, "optical_permittivity_zz": 3.694, "gap_ev": {"r2scan": 4.463, "hse06": 5.599, "dielectric_dependent_pbe0": 6.572, "dielectric_dependent_pbe0_with_vibrations": 6.319}, "cations": {"Al": {"anions_around": 4.3, "median_bond_angstrom": 1.79}, "Zr": {"anions_around": 6.75, "median_bond_angstrom": 2.147}}, "largest_force_left_ev_angstrom": 0.034, "structure_from_learned_potential": {"lattice_angstrom": [[11.046, 0.0, 0.0], [0.0, 11.046, 0.0], [0.0, 0.0, 11.046]], "sites_fractional": [["O", 0.3687, 0.4858, 0.0741], ["O", 0.9598, 0.1456, 0.8179], ["O", 0.6667, 0.7047, 0.0229], ["O", 0.0499, 0.5676, 0.9164], ["O", 0.7779, 0.3265, 0.2472], ["Al", 0.2694, 0.2684, 0.6441], ["O", 0.0071, 0.575, 0.5008], ["O", 0.5043, 0.1944, 0.1635], ["O", 0.8747, 0.965, 0.9607], ["Zr", 0.6368, 0.2062, 0.2913], ["O", 0.7341, 0.0493, 0.3523], ["Al", 0.5312, 0.782, 0.0544], ["O", 0.8137, 0.4165, 0.4735], ["O", 0.1922, 0.0793, 0.3599], ["Al", 0.4166, 0.4003, 0.3926], ["O", 0.3591, 0.9378, 0.4912], ["Al", 0.8182, 0.1052, 0.0076], ["Zr", 0.9156, 0.4998, 0.8047], ["Al", 0.302, 0.5668, 0.6788], ["Zr", 0.8038, 0.0054, 0.5212], ["Al", 0.3451, 0.6104, 0.1719], ["O", 0.3713, 0.2827, 0.5096], ["O", 0.6332, 0.8109, 0.7594], ["Al", 0.6999, 0.9552, 0.2106], ["O", 0.1928, 0.3799, 0.9901], ["O", 0.1655, 0.9765, 0.7193], ["O", 0.3797, 0.8808, 0.7184], ["O", 0.0779, 0.9031, 0.1419], ["O", 0.1484, 0.2273, 0.1548], ["O", 0.5684, 0.9329, 0.0852], ["O", 0.7058, 0.1813, 0.925], ["Al", 0.6803, 0.4597, 0.2277], ["O", 0.2827, 0.8741, 0.937], ["O", 0.9264, 0.6855, 0.0862], ["O", 0.2931, 0.9418, 0.2058], ["O", 0.9066, 0.9057, 0.66], ["Zr", 0.9551, 0.2895, 0.2154], ["Zr", 0.6692, 0.3923, 0.5658], ["Zr", 0.4628, 0.1131, 0.5184], ["O", 0.7141, 0.0963, 0.1331], ["Zr", 0.1638, 0.6109, 0.3903], ["O", 0.5633, 0.3903, 0.3084], ["O", 0.4384, 0.6494, 0.6953], ["O", 0.8166, 0.856, 0.1672], ["O", 0.2307, 0.2273, 0.8231], ["Zr", 0.3595, 0.3897, 0.9071], ["O", 0.9912, 0.9919, 0.4465], ["Al", 0.6796, 0.7363, 0.3813], ["Zr", 0.6563, 0.3697, 0.9136], ["O", 0.7324, 0.3348, 0.7312], ["O", 0.7954, 0.7985, 0.4705], ["O", 0.3326, 0.3037, 0.2828], ["O", 0.3518, 0.1236, 0.6653], ["Zr", 0.0816, 0.2364, 0.9527], ["Al", 0.0812, 0.6952, 0.8291], ["O", 0.0368, 0.819, 0.913], ["Zr", 0.5479, 0.1029, 0.0091], ["Zr", 0.9975, 0.9695, 0.8049], ["Al", 0.3487, 0.7714, 0.8337], ["O", 0.1048, 0.432, 0.3399], ["O", 0.963, 0.3778, 0.6744], ["O", 0.3032, 0.4158, 0.7264], ["Zr", 0.4279, 0.8601, 0.3335], ["Zr", 0.9658, 0.7553, 0.5423], ["O", 0.1308, 0.0507, 0.949], ["Zr", 0.3016, 0.0518, 0.8364], ["O", 0.4634, 0.7202, 0.9248], ["O", 0.2314, 0.6718, 0.7848], ["O", 0.6083, 0.2294, 0.4784], ["Zr", 0.3261, 0.1341, 0.2195], ["Al", 0.8747, 0.2492, 0.7309], ["O", 0.0073, 0.4367, 0.131], ["O", 0.4408, 0.7327, 0.1759], ["Al", 0.042, 0.5796, 0.0748], ["O", 0.0278, 0.7489, 0.3555], ["O", 0.3403, 0.0875, 0.0332], ["O", 0.975, 0.6637, 0.7158], ["Al", 0.2578, 0.8995, 0.6092], ["Al", 0.7762, 0.7016, 0.1354], ["Zr", 0.1304, 0.8966, 0.3241], ["Al", 0.5284, 0.6183, 0.5689], ["Al", 0.2134, 0.9518, 0.0565], ["Al", 0.0767, 0.1329, 0.4551], ["O", 0.4673, 0.0625, 0.3381], ["O", 0.9382, 0.1799, 0.0744], ["O", 0.9735, 0.2336, 0.3854], ["O", 0.1784, 0.6067, 0.157], ["Al", 0.9475, 0.8525, 0.057], ["O", 0.1287, 0.2429, 0.5626], ["O", 0.1439, 0.8076, 0.5489], ["Zr", 0.9949, 0.3918, 0.4951], ["O", 0.8447, 0.1542, 0.6033], ["O", 0.9286, 0.3467, 0.8971], ["O", 0.6641, 0.573, 0.6428], ["O", 0.5027, 0.4732, 0.5133], ["Al", 0.5427, 0.9319, 0.726], ["O", 0.332, 0.5253, 0.3098], ["O", 0.4955, 0.0259, 0.8479], ["O", 0.602, 0.0087, 0.5981], ["O", 0.7216, 0.6176, 0.2665], ["Zr", 0.6126, 0.6479, 0.8258], ["O", 0.4874, 0.2678, 0.9268], ["O", 0.7561, 0.5379, 0.8696], ["Zr", 0.2158, 0.4034, 0.1807], ["O", 0.2668, 0.7643, 0.3441], ["O", 0.5196, 0.4819, 0.8562], ["O", 0.5349, 0.7197, 0.4502], ["O", 0.6694, 0.4388, 0.0732], ["O", 0.6137, 0.8519, 0.2951], ["O", 0.2503, 0.5622, 0.535]]}, "structure_after_r2scan": {"lattice_angstrom": [[10.783, -0.023, -0.101], [-0.023, 11.181, -0.32], [-0.101, -0.32, 11.136]], "sites_fractional": [["O", 0.3755, 0.4846, 0.085], ["O", 0.9674, 0.1461, 0.8162], ["O", 0.6604, 0.7044, 0.0264], ["O", 0.0409, 0.5672, 0.9069], ["O", 0.7814, 0.3288, 0.2516], ["Al", 0.2831, 0.2739, 0.6283], ["O", 0.9925, 0.581, 0.4806], ["O", 0.5088, 0.1948, 0.1756], ["O", 0.8721, 0.9668, 0.9589], ["Zr", 0.6471, 0.2062, 0.2998], ["O", 0.7366, 0.0469, 0.3529], ["Al", 0.5233, 0.7841, 0.0548], ["O", 0.8202, 0.415, 0.4877], ["O", 0.1866, 0.0856, 0.3441], ["Al", 0.4181, 0.405, 0.3948], ["O", 0.3502, 0.9463, 0.4899], ["Al", 0.8196, 0.1057, 0.0141], ["Zr", 0.9024, 0.4987, 0.7931], ["Al", 0.2935, 0.5527, 0.6732], ["Zr", 0.8049, 0.0035, 0.5218], ["Al", 0.3443, 0.613, 0.1797], ["O", 0.3835, 0.2787, 0.5022], ["O", 0.6298, 0.8023, 0.7655], ["Al", 0.6967, 0.9533, 0.2105], ["O", 0.1847, 0.3975, 0.9896], ["O", 0.1671, 0.9767, 0.7113], ["O", 0.3833, 0.8757, 0.7103], ["O", 0.0761, 0.9044, 0.1298], ["O", 0.1571, 0.2348, 0.1446], ["O", 0.5626, 0.9342, 0.0912], ["O", 0.7071, 0.1804, 0.9323], ["Al", 0.6822, 0.4591, 0.2336], ["O", 0.2827, 0.877, 0.922], ["O", 0.927, 0.6847, 0.0807], ["O", 0.2938, 0.9423, 0.1996], ["O", 0.9102, 0.9058, 0.6564], ["Zr", 0.9625, 0.3014, 0.2207], ["Zr", 0.6686, 0.3939, 0.5674], ["Zr", 0.4697, 0.1102, 0.5229], ["O", 0.7181, 0.0933, 0.1377], ["Zr", 0.1614, 0.621, 0.3943], ["O", 0.5725, 0.3927, 0.3245], ["O", 0.4291, 0.6458, 0.6939], ["O", 0.8157, 0.8556, 0.1624], ["O", 0.2436, 0.227, 0.8531], ["Zr", 0.3587, 0.3873, 0.9113], ["O", 0.9991, 0.9939, 0.4434], ["Al", 0.6749, 0.7374, 0.38], ["Zr", 0.6626, 0.3671, 0.9189], ["O", 0.7364, 0.3396, 0.7291], ["O", 0.7947, 0.8028, 0.4683], ["O", 0.3329, 0.312, 0.2838], ["O", 0.3596, 0.1374, 0.6704], ["Zr", 0.0795, 0.2433, 0.9547], ["Al", 0.0734, 0.6894, 0.8225], ["O", 0.0289, 0.8165, 0.9041], ["Zr", 0.5479, 0.1049, 0.0154], ["Zr", 0.9994, 0.9706, 0.8076], ["Al", 0.3483, 0.7663, 0.8197], ["O", 0.0976, 0.4325, 0.3276], ["O", 0.975, 0.3741, 0.6733], ["O", 0.3035, 0.4074, 0.7269], ["Zr", 0.4226, 0.8712, 0.3253], ["Zr", 0.9611, 0.7516, 0.5433], ["O", 0.1309, 0.0504, 0.9457], ["Zr", 0.3034, 0.0537, 0.8337], ["O", 0.4545, 0.7174, 0.9241], ["O", 0.2251, 0.6627, 0.7801], ["O", 0.6189, 0.224, 0.4848], ["Zr", 0.3244, 0.1399, 0.2207], ["Al", 0.8833, 0.2516, 0.7334], ["O", 0.9972, 0.4365, 0.1206], ["O", 0.4362, 0.7366, 0.1749], ["Al", 0.0399, 0.5728, 0.0652], ["O", 0.0271, 0.7567, 0.3568], ["O", 0.3439, 0.0825, 0.0379], ["O", 0.9628, 0.6556, 0.7079], ["Al", 0.2574, 0.8909, 0.6035], ["Al", 0.7763, 0.6985, 0.1362], ["Zr", 0.1221, 0.9009, 0.3091], ["Al", 0.534, 0.6246, 0.5757], ["Al", 0.2161, 0.9528, 0.0473], ["Al", 0.0768, 0.1366, 0.4497], ["O", 0.4669, 0.0625, 0.3409], ["O", 0.9411, 0.1881, 0.0759], ["O", 0.9758, 0.2414, 0.3883], ["O", 0.1752, 0.6057, 0.1588], ["Al", 0.9408, 0.8491, 0.0467], ["O", 0.1378, 0.2439, 0.558], ["O", 0.1543, 0.7751, 0.5567], ["Zr", 0.0132, 0.3997, 0.4999], ["O", 0.8504, 0.1498, 0.6076], ["O", 0.9173, 0.3468, 0.887], ["O", 0.6684, 0.573, 0.6535], ["O", 0.4945, 0.4797, 0.5222], ["Al", 0.5481, 0.9262, 0.7272], ["O", 0.3322, 0.5352, 0.3178], ["O", 0.4993, 0.0251, 0.849], ["O", 0.6066, 0.0016, 0.6023], ["O", 0.7221, 0.6195, 0.2656], ["Zr", 0.6095, 0.6427, 0.8347], ["O", 0.4902, 0.27, 0.9426], ["O", 0.7538, 0.5377, 0.8832], ["Zr", 0.2188, 0.4094, 0.1787], ["O", 0.2626, 0.771, 0.3409], ["O", 0.5196, 0.4751, 0.8568], ["O", 0.538, 0.7181, 0.4577], ["O", 0.6719, 0.4379, 0.0802], ["O", 0.6123, 0.8513, 0.2969], ["O", 0.2144, 0.5212, 0.538]]}, "run_times": ["r²SCAN and HSE06 on the channel in our DFT code, 2 runs (3 to 12 atoms): 24 to 45 s each on 16 vCPUs (AMD EPYC, Intel Xeon).", "melt, quench and vibrations of the glass with PET-MAD, 6 runs (110 atoms): 1,083 to 4,447 s each on 4 vCPUs (AMD EPYC, Intel Xeon).", "r²SCAN relaxation of the glass in our DFT code, 6 runs (110 atoms): 102 to 348 s each on 16 vCPUs (AMD EPYC, Intel Xeon).", "levels of the glass in our DFT code, once with HSE06 and twice with dielectric-dependent PBE0, 6 runs (110 atoms): 188 to 1,112 s each on 16 vCPUs (AMD EPYC, Intel Xeon).", "melt and quench of the film with PET-MAD, 16 runs (144 atoms): 2,240 to 4,421 s each on 4 vCPUs (AMD EPYC).", "relaxation of the sheet on the film with PET-MAD and D3, 16 runs (180 atoms): 433 to 781 s each on 4 vCPUs (AMD EPYC).", "r²SCAN+rVV10 relaxation of the stack in our DFT code, 16 runs (180 atoms): 71 to 317 s each on 16 vCPUs (AMD EPYC, Intel Xeon)."]}